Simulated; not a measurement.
{"formula": "DyHg2", "space_group": "P6/mmm", "property": "relaxed structure and formation energy", "method": {"name": "r²SCAN", "program": "our DFT code", "known_error": "On compounds of trivalent lanthanides with 4f in the core in our tests, it missed measured volumes by 1.5% and five formation enthalpies by 0.1 eV per atom on average. Its competing phases and elements may have used one too. Put on one zero, their energies agreed within 0.13 meV per atom in nine of ten, but about one magnetic run in fifty ended in another state."}, "notes": ["A learned potential took the relaxation's first steps, and DFT finished it. No distortion of lower symmetry was looked for, except any that an order of spins or orbitals brings, so the crystal may be unstable against one.", "The values with spin–orbit coupling rest on a further run, with no atom moved and the spins started along c. All the others leave it out. In our tests on six compounds, our DFT code and VASP differed by 0.01 eV per atom on average in the coupling's effect on the formation energy. The coupling's change in the states at the Fermi level is from a coarse mesh of k-points, which in our tests left it up to 0.06 per eV per atom off.", "The hull is built from a list of measured and predicted phases of these elements, in the same method. Most of those were relaxed by a learned potential and then loosely by DFT, which in a few left the potential's cell as it was.", "The states at the Fermi level are averaged over about 0.1 eV.", "Dy is calculated as trivalent, with its 4f electrons held in the core, so their moment and levels are left out. Its PAW file is pslibrary's, regenerated with an added f projector that was set by agreement with VASP.", "Holding 4f in the core leaves false steps in formation energy from one lanthanide to the next. The energy above the hull mostly cancels these steps. A frozen 4f shell overstates the lanthanides' contraction. In our r²SCAN tests against measured cells, insulators' volumes were typically 2% too large with Pr or Nd and 1 to 2% too small with Dy to Tm, against 0.5% too large with Y, La or Lu.", "Its values with spin–orbit coupling are our DFT code's without it, plus the changes that VASP finds in r²SCAN, since our DFT code can't add it with our PAW files that hold 4f electrons in the core."], "caution": "Some of these results are doubtful; see the notes after them.", "structure": {"cell": {"a": 4.861, "c": 3.455}, "sites": [["Dy", "1a", 0, 0, 0], ["Hg", "2d", "1/3", "2/3", 0.5]], "relaxed_in": "r²SCAN", "before_relaxation": {"source": "a measured one from the Crystallography Open Database", "space_group": "P6/mmm", "cell": {"a": 4.817, "c": 3.474}, "sites": [["Dy", "1a", 0, 0, 0], ["Hg", "2d", "1/3", "2/3", 0.5]]}}, "values": {"formation_energy_eV_per_atom": -0.493, "energy_above_hull_meV_per_atom": 13, "band_gap_eV": 0.0, "states_at_fermi_level_per_eV_per_atom": 0.51, "unenhanced_sommerfeld_coefficient_mJ_per_K2_per_mol_of_atoms": 1.21, "density_g_per_cm3": 13.24, "volume_Å3_per_atom": 23.57, "magnetic_order_without_4f_moments": "ferromagnetic", "kind_of_order_is_decided_in_this_method": true, "net_moment_without_4f_moments_μB_per_formula_unit": 0.21, "formation_energy_with_spin_orbit_eV_per_atom": -0.523, "band_gap_with_spin_orbit_eV": 0.0, "states_at_fermi_level_with_spin_orbit_per_eV_per_atom": 0.51, "dimensions_of_bonding": 3, "is_polar": false, "nearest_neighbours_Å": {"Hg–Hg": 2.81, "Dy–Hg": 3.3}, "neighbours": {"Dy": "12 Hg at 3.30 Å and 2 Dy at 3.45 Å", "Hg": "5 Hg (3 at 2.81 and 2 at 3.45 Å) and 6 Dy at 3.30 Å"}, "lowest_mixture_of_other_formulas": [{"formula": "Dy3Hg5", "space_group": "Cmcm", "share_of_atoms": 0.667, "formation_energy_eV_per_atom": -0.546, "structure_is_from": "Alexandria"}, {"formula": "DyHg3", "space_group": "P6_3/mmc", "share_of_atoms": 0.333, "formation_energy_eV_per_atom": -0.428, "structure_is_from": "the Materials Project"}], "energy_above_that_mixture_meV_per_atom": 13}, "measured": ["Measured at an unlisted temperature: a = 4.817 Å and c = 3.474 Å (Monatshefte für Chemie 95, 1667, 1964; COD 1524694). The relaxed volume is 1.3% larger.", "Measured: volume 23.27 Å³/atom (diffraction)."], "notes_on_the_results": {"notes": ["Its only moments lie outside the 4f shells of Dy. The real crystal's order would be set by the 4f moments, which are left out.", "The formation energy is relative to hcp Dy (taken without spin, though weak 5d moments would lower it by about 20 meV per atom) and solid Hg.", "Learned potentials relaxed some other structures of this formula and put them higher, and DFT didn't calculate them, so one may still be lower. The nearest is in space group P6_3/mmc, and is estimated to lie about 15 meV per atom higher.", "The relaxed crystal is itself among the listed phases, one from the Materials Project, and the Materials Project or the COD lists a sample in its space group.", "DFT often gives a metal weak moments, outside its 4f shells, that the real one lacks, so this one's may not be real."]}, "run_times": {"relaxation_and_ground_state": ["Our DFT code, r²SCAN single point, 8 runs: from 4 s (3 atoms, 704 k-points, light settings) to 12 s (6 atoms, 352 k-points, spin-polarised, light settings) on 4 vCPUs, summing to 63 s.", "Our DFT code, r²SCAN relaxation (3 atoms, 704 k-points, spin-polarised, 4 steps): 14 s on 4 vCPUs (AMD EPYC).", "Our DFT code, r²SCAN relaxation, 2 runs (3 atoms, 3,724 k-points): 10 s (6 steps) and 17 s (spin-polarised, 5 steps) on 16 vCPUs (AMD EPYC).", "Our DFT code, r²SCAN single point with band energies (3 atoms, 3,724 k-points, bands at 258 k-points, spin-polarised): 25 s on 4 vCPUs (Intel Xeon)."]}}